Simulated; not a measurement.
{"step": "Ti(N(CH3)2)2Cl2* → Ti(N(CH3)2)2Cl* + Cl*", "covered_by": "Cl*, 10 in the cell, or 7.3 a nm²", "face": "γ-TiAl(110)", "about": "Part of a network of reactions for the thermal atomic layer deposition of TiAl on itself. The slab was cut from the crystal at rev-vdW-DF2's lattice (a = 2.808, c = 4.064 Å), and is 8.4 Å thick, with its lowest 57% of atoms held and Al outermost. Its indices are those of the usual four-atom cell, whose a is √2 times that one. In rev-vdW-DF2 it had the lowest surface energy, by only 1 to 3%, of 8 endings of 5 low-index faces that aren't polar, each in its smallest cell, at chemical potentials midway between those of the film's equilibria with its two neighbouring solids. In rev-vdW-DF2's tests of this slab with Cl, CO and an adatom, a finer k-mesh than the energies' moved an energy of adsorption by up to 0.02 eV (1.3%), a wider cell (where the site was the same) by 0.02 eV (1.4%), and more held layers by 0.09 eV (6.0%), where the percentages are of those energies' mean size. The film is taken to be this form of the crystal, though it may grow in another, or be amorphous. The clean slab has no moment in rev-vdW-DF2, but r²SCAN+rVV10 has a magnetic state that is 5 meV an atom lower, which isn't used.", "method": "Plane-wave PAW DFT in our DFT code. rev-vdW-DF2 made the structures and vibrations, from starts that learned potentials proposed, and r²SCAN+rVV10, optB88-vdW and RPBE are single points on those structures. optB88-vdW is close kin to rev-vdW-DF2, so their agreement shows little. RPBE has no dispersion, so it binds large fragments too weakly, to the slab and to each other. A star marks what is adsorbed. Energies are electronic, with no zero-point energy unless they say so. PET-MAD ran with D3 dispersion. The slab is Al48Ti36, with its lowest 48 atoms held, in a cell of 1.37 nm² by 27.5 Å, with a dipole correction. Its k-mesh is 2×2 shifted for structures and 3×3 for energies, which are extrapolated from a Gaussian smearing of 0.2 eV. Each energy had a search for lower electronic states. rev-vdW-DF2's also tested for a magnet, and the other methods have spin only where it found one. In a bond or a structure the slab's atoms are marked (s) and the layer's (l), and z is from the slab's highest atom under the layer alone. Atoms count as bonded within 1.22 times the sum of their covalent radii plus 0.1 Å, and hollows of different stacking aren't told apart. Wavenumbers are with the slab held still, so by the reduced mass the stretch of a bond to one of its atoms is too low, by up to about half where that atom is much the lighter. The layer is held still too, so the stretch of a heavy atom's bond to one of its light atoms can be several times too low. The layer's copies are spectators, and whatever the equation names is added to them. Every structure has that same count, which stay whole on the slab but are arranged anew, and its energy is taken against the layer alone, as its own search arranged it, which needn't be the lowest way. What is added can squeeze the spectators into the rest of a small cell, which can cost more than on a wide face at this coverage. Only a metal atom that is added, bare or in a complex, may bond to spectators, and not if one of its ligands is their like. Any other bond to one counts as another species, and so as another step. Whether such a layer would form, or last at a process's temperature, isn't tested here. Each reactant and product is at its lowest found, in a cell of its own with the whole layer. But Ti(N(CH3)2)2Cl2* was sought by landing the free molecule, so a lower form may lie behind a barrier. A path may pass through such a form, and the values still count from the given one.", "the_layer_alone_in_rev-vdW-DF2": {"copies_by_their_bonds": {"Cl to 2 Al": 5, "Cl to 1 Al and 2 Ti": 3, "Cl to 1 Al": 2}, "it_rebuilds_the_face": "It moves atoms of the slab by up to about 1.5 Å."}, "search": "The learned potential PET-MAD began 18 scans and 40 guesses with the bonds half made, tried tops in 64 further arrangements of the spectators, and refined the lowest. DFT tried 2 of its lowest paths, and a lower one may exist. Moves between sites, of the spectators too, are taken to be faster than the step.", "known_errors": ["Against 15 barriers of small molecules on Ru, Rh, Ir and NiAl, derived from measurements (three are those of functionals that match molecular beams, one of them RPBE), the mean absolute error was 0.41 eV (46% of the mean size) in rev-vdW-DF2, 0.50 (55%) in r²SCAN+rVV10, 0.35 (39%) in optB88-vdW and 0.16 (18%) in RPBE. On average rev-vdW-DF2 put the 7 from the gas 0.56 eV (77%) too low, the 5 splittings on the surface 0.29 eV (31%) too low and the 3 recombinations 0.28 eV (22%) too high. In rev-vdW-DF2, 29 differences between them of over 0.2 eV (0.87 on average) were 58% off, and 86% had the right sign. So rev-vdW-DF2 missed our pass mark (0.2 eV and 25%, with differences under 50% off and 85% right in sign). RPBE met it. Trends between faces are barely tested. No measured case had a halogen, a precursor or a large ligand, or was on Mo or a silicide.", "In all 26 whole reactions that were checked against tabulated enthalpies (of metal halides, carbonyls and RuO₄), all four methods put the way from the gaseous precursor to the film too far uphill, by a mean 1.6 to 1.9 eV a molecule (47% to 57% of the mean size). Their spread doesn't show this error, and how it's shared among the steps is unknown.", "That check is of clean faces. Among spectators only two values were checked, water's binding among O on Ru and CO's barrier to burning among O on Rh (with 0.44 of a layer, against the measured 0.5), and the mean absolute error was 0.18 eV (20% of the mean size) in rev-vdW-DF2, 0.33 (37%) in r²SCAN+rVV10, 0.18 (21%) in optB88-vdW and 0.27 (30%) in RPBE. These are too few for a pass.", "A lower arrangement may exist. A fragment that is no step's reactant has seldom had such a start.", "Of 161 random states and tops on covered faces, a search twice as long from another seed found one lower by over 0.1 eV for 29 (18%), by 1.12 eV at most, and only a higher one for 25. It found one for 1 of the 2 that had none.", "In 14 random cases with no spin in the narrower cells, VASP's r²SCAN+rVV10 gave the saddles' heights over their two ends within 0.008 eV of this program's on average (1.0% of their mean size), and 0.04 eV at worst."], "outcome": "The top is a saddle that was converged on DFT's forces, with a negative curvature along its mode. DFT relaxations from its two sides gave the structures before and after it. Those could stop at 0.05 eV/Å, so either may be a shelf and no true minimum.", "top_above_the_reactants_eV": {"covered": {"rev-vdW-DF2": 0.57, "optB88-vdW": 0.71}, "clean": {"rev-vdW-DF2": 0.56, "r²SCAN+rVV10": 0.64, "optB88-vdW": 0.56, "RPBE": 0.47}}, "top_above_the_free_molecule_eV": {"covered": {"rev-vdW-DF2": -0.31, "r²SCAN+rVV10": -0.51, "optB88-vdW": -0.41, "RPBE": 2.97, "range": "3.48 eV, 331% of their mean size (0.20 eV without RPBE)", "signs": "differ, but only by RPBE's"}, "clean": {"rev-vdW-DF2": -1.76, "r²SCAN+rVV10": -1.87, "optB88-vdW": -1.84, "RPBE": 0.04}}, "rise_of_the_top_from_the_clean_face_eV": {"rev-vdW-DF2": 1.45, "r²SCAN+rVV10": 1.36, "optB88-vdW": 1.43, "RPBE": 2.94, "range": "1.58 eV, 88% of their mean size (0.09 eV without RPBE)", "signs": "agree"}, "rates": {"about": "By transition-state theory, at kT/h over the highest in free energy of the top and the two sides, with no tunnelling, diffusion or count of equivalent paths. Where two fragments meet, a constant is per site, and is to be multiplied by both coverages. The adsorbate's atoms vibrate harmonically on a rigid slab, with imaginary modes and those under 50 cm⁻¹ raised to that, which understates the entropy of what is loosely bound. They leave out the layer's own vibrations and the entropy of its arrangements. The products apart have no energy here, so no rise to them is counted.", "°C": [200, 300, 400], "forward": {"rev-vdW-DF2_zero_point_change_to_the_top_eV": 0.09, "rev-vdW-DF2_prefactor_over_the_top_at_300_°C_per_s": "1.3e+08", "log10_rate_constant_per_s": {"rev-vdW-DF2": [1.2, 2.3, 3.1], "r²SCAN+rVV10": [2.8, 3.6, 4.2], "optB88-vdW": [-0.3, 1.0, 2.0], "RPBE": [-22.4, -17.1, -13.5], "range": [25.2, 20.7, 17.7], "range_without_RPBE": [3.1, 2.6, 2.2]}}, "from_the_gas": {"about": "Of an ideal gas that is trapped at every collision, and then either leaves or takes this step, on 15 sites a nm². It assumes a free way to where the path begins, which may be a ready hole in the layer, so the real chance may be orders of magnitude lower.", "collisions_per_site_and_s_at_10_Pa": [5600.0, 5100.0, 4700.0], "log10_chance_per_collision_if_the_way_in_is_free": {"rev-vdW-DF2": [-7.7, -8.0, -8.2], "r²SCAN+rVV10": [-5.6, -6.3, -6.8], "optB88-vdW": [-6.7, -7.2, -7.5], "RPBE": [-42.7, -37.0, -32.9], "range": [37.1, 30.7, 26.1], "range_without_RPBE": [2.1, 1.7, 1.4]}}}, "in_rev-vdW-DF2": {"apart": {"Ti(N(CH3)2)2Cl2*": "Cl to 1 Al"}, "along_the_path": {"before": {"eV_against_the_top_on_the_structures_mesh": -0.63, "parting_Ti1–Cl20_Å": 2.4, "bonded": "Ti to 4 Al and 1 Ti; N to 1 Al (×2); Cl to 1 Al (×2)"}, "top": {"eV_against_the_top_on_the_structures_mesh": 0.0, "parting_Ti1–Cl20_Å": 3.55, "bonded": "Ti to 4 Al and 1 Ti; N to 1 Al (×2); Cl to 2 Al; Cl to 1 Al"}, "after": {"eV_against_the_top_on_the_structures_mesh": 0.0, "parting_Ti1–Cl20_Å": 4.02, "bonded": "Ti to 4 Al and 1 Ti; N to 1 Al (×2); Cl to 2 Al; Cl to 1 Al"}}, "at_the_top": {"bonds_to_the_slab_Å": {"Ti1–Al(s)": [2.74, 2.77, 2.89, 2.93], "Ti1–Ti(s)": [2.8], "N6–Al(s)": [2.03], "N15–Al(s)": [1.98], "Cl20–Al(s)": [2.4, 2.51], "Cl21–Al(s)": [2.42]}, "own_bonds_Å": {"Ti1–N6": 2.12, "C2–N6": 1.49, "N6–C7": 1.48, "Ti1–N15": 2.17, "C11–N15": 1.49, "N15–C16": 1.48, "Ti1–Cl21": 2.33}, "bader_charge_e": -1.64, "bader_charges_e": {"Ti1": 1.26, "C2": 0.28, "N6": -1.36, "C7": 0.28, "C11": 0.29, "N15": -1.36, "C16": 0.28, "Cl20": -0.81, "Cl21": -0.71}, "work_function_eV": {"the_layer_alone": 5.27, "with_it": 4.69}, "wavenumbers_cm-1": "65 94 110 130 143 147 154 165 179 189 198 210 211 218 232 254 255 288 294 325 337 353 369 383 404 513 572 878 886 995 1003 1067 1071 1075 1085 1123 1124 1181 1192 1385 1390 1415 1418 1421 1422 1441 1442 1442 1448 1460 1462 2904 2908 2912 2921 2948 2963 2974 3001 3064 3067 3067 3081", "to_the_nearest_spectators_Å": ["H3–Cl(l) 2.67", "H8–Cl(l) 2.76", "H4–Cl(l) 2.79"], "structure_Å": "Ti1 0.00 0.00 0.91; C2 2.53 -0.88 2.43; H3 3.20 -1.71 2.71; H4 3.13 -0.08 1.98; H5 2.08 -0.49 3.36; N6 1.48 -1.39 1.51; C7 1.05 -2.68 2.10; H8 1.93 -3.29 2.34; H9 0.48 -2.52 3.04; H10 0.41 -3.24 1.41; C11 -1.45 2.43 2.40; H12 -2.43 2.91 2.62; H13 -0.96 2.21 3.36; H14 -0.83 3.14 1.85; N15 -1.68 1.18 1.63; C16 -2.64 0.38 2.41; H17 -3.55 0.98 2.64; H18 -2.97 -0.52 1.89; H19 -2.20 0.08 3.38; Cl20 -2.04 -2.84 1.54; Cl21 1.39 1.74 1.60; Ti(s) -0.22 -0.01 -1.88; Al(s) 1.87 -1.50 -0.48; Al(s) -1.94 -1.57 -0.62; Al(s) 1.90 1.40 -0.75; Al(s) -1.97 1.46 -0.31; Al(s) -1.58 -4.33 -0.29; Cl(l) 5.73 -1.55 1.85; Cl(l) 4.38 -4.57 2.21; Cl(l) 5.19 1.79 1.95"}}, "notes": ["Ti(N(CH3)2)2Cl2* is bound differently on the clean face (Ti to 4 Al and 1 Ti; N to 1 Al (×2); Cl to 1 Al (×2)), so the two faces' values are of unlike states.", "In RPBE the reactant lies above the free molecule at this structure, so barriers and rates from that state mean little there."], "doubts": ["The barrier to getting through the layer from the gas has no estimate here, and may be what limits this step.", "Some of these results are doubtful; see the notes after them."], "notes_on_the_results": {"doubts": ["Ti(N(CH3)2)2Cl2*, with the layer, moves an atom of the slab by about 1.85 Å, so it doesn't simply lie on the face as that was cut.", "On a rigid slab the saddle has no imaginary mode, so its lowest one is left out of the rates.", "The top, with the layer, moves an atom of the slab by about 1.72 Å, so it doesn't simply lie on the face as that was cut.", "The layer itself may not last. In rev-vdW-DF2 a structure of it in which one of the slab's atoms left its site lay 0.28 eV lower, and was set aside."]}, "run_times": ["a search for a fragment's layers with the learned potential PET-MAD (108 atoms): 5,760 s on 16 vCPUs (AMD EPYC).", "anneals by molecular dynamics, and relaxations with a learned potential, and not DFT (94 atoms): 125 s on one shared H100.", "relaxations with a learned potential, and not DFT (94 atoms): 2 s on one shared H100.", "rev-vdW-DF2 relaxation of a slab in our DFT code, 5 runs (94 atoms): 84 to 221 s each on 16 vCPUs (AMD EPYC, Intel Xeon).", "rev-vdW-DF2 single point on a slab in our DFT code, with a search for lower electronic states, 4 runs (94 to 115 atoms): 35 to 380 s each on 16 vCPUs (AMD EPYC, Intel Xeon).", "a search for a fragment's poses with the learned potential PET-MAD (105 atoms): 1,780 s on 16 vCPUs (AMD EPYC).", "a search for a step's saddles with the learned potential PET-MAD, 2 runs (105 to 115 atoms): 1,314 to 1,426 s each on 16 vCPUs (AMD EPYC, Intel Xeon).", "a search for a fragment's poses among spectators with the learned potential PET-MAD (115 atoms): 2,141 s on 16 vCPUs (AMD EPYC).", "rev-vdW-DF2 search for a saddle and its ends in our DFT code, with the learned potential PET-MAD choosing the steps (115 atoms): 2,035 s on 16 vCPUs (Intel Xeon).", "r²SCAN+rVV10 single point on a slab in our DFT code, with a search for lower electronic states, 2 runs (94 to 115 atoms): 369 to 370 s each on 16 vCPUs (Intel Xeon).", "optB88-vdW single point on a slab in our DFT code, with a search for lower electronic states, 2 runs (94 to 115 atoms): 132 to 175 s each on 16 vCPUs (Intel Xeon).", "RPBE single point on a slab in our DFT code, with a search for lower electronic states, 2 runs (94 to 115 atoms): 54 to 95 s each on 16 vCPUs (AMD EPYC, Intel Xeon).", "rev-vdW-DF2 force constants of an adsorbate by finite differences in our DFT code, 4 runs (115 atoms): 564 to 915 s each on 16 vCPUs (AMD EPYC, Intel Xeon)."]}